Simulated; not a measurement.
{"formula": "SrAl2O4", "space_group": "C2", "property": "phonon spectrum", "method": {"name": "harmonic phonons by finite displacements in r²SCAN", "program": "Our DFT code for the forces and phonopy 4.13 for the interpolation, with our own scripts for the force constants and sums", "known_error": "In our tests of r²SCAN, 11 of 136 crystals with a measured structure had an imaginary mode, and in 7 crystals whose lowest mode was at 20i to 73i cm⁻¹, VASP's lay within 9 cm⁻¹ of it."}, "notes": ["The force constants are from frozen waves at 6 distinct wavevectors, on a superlattice that is at least 10 Å across.", "The LO–TO splitting is from Born charges and ε∞ found by perturbation theory in our DFT code with r²SCAN.", "The optical frequencies at Γ are without the shift of the longitudinal modes.", "The zone's boundary is listed only where a wave doubles the cell.", "The dispersion's lines are in the reciprocal axes of the conventional cell, and run from Γ up to the wave that doubles the primitive cell. A point with * is interpolated, which is least sure for the lowest branches, and can make a real mode imaginary. At ζ = 0 the longitudinal modes have their shift for that direction.", "A negative frequency is an imaginary one.", "Wavevectors q are in the reciprocal axes of the conventional cell.", "The remaining notes are on the crystal's structure and ground state.", "The gap in r²SCAN is typically 20 to 30% too narrow, by our tests."], "caution": "Some of these results are doubtful; see the notes after them.", "structure": {"cell": {"a": 8.974, "b": 5.069, "c": 8.502, "beta": 93.64}, "sites": [["Sr", "4c", 0.0126, 0, 0.2413], ["Al", "4c", 0.1659, 0.4799, 0.5529], ["Al", "4c", 0.1671, 0.5339, 0.9437], ["O", "2a", 0, 0.6722, 0], ["O", "2b", 0, 0.3044, 0.5], ["O", "4c", 0.1667, 0.6128, 0.7434], ["O", "4c", 0.1735, 0.1909, 0.9699], ["O", "4c", 0.1867, 0.7507, 0.4295]], "relaxed_in": "r²SCAN", "starting_structure": "a calculated one from the Materials Project"}, "values": {"has_imaginary_modes": true, "most_imaginary_frequency_cm-1": -25, "most_imaginary_at": "q = (1/2, 1/2, 0)", "highest_frequency_cm-1": 946, "optical_frequencies_at_gamma_cm-1": [72, 94, 97, 116, 116, 145, 153, 172, 177, 194, 241, 250, 272, 277, 308, 352, 361, 390, 400, 419, 427, 439, 440, 459, 490, 584, 585, 643, 648, 658, 684, 779, 797, 814, 835, 843, 860, 882, 923], "highest_longitudinal_frequency_at_gamma_cm-1": 946, "frequencies_at_zone_boundary_cm-1": {"q = (1/2, 1/2, 0)": [-25, 69, 81, 97, 113, 121, 126, 139, 152, 167, 189, 212, 224, 228, 251, 263, 275, 284, 305, 353, 377, 382, 390, 403, 419, 438, 482, 532, 550, 619, 629, 674, 678, 721, 791, 819, 824, 837, 872, 885, 904, 911], "q = (1/2, 1/2, 1/2)": [40, 63, 63, 98, 118, 123, 126, 138, 152, 171, 175, 202, 223, 230, 258, 269, 279, 297, 315, 337, 351, 379, 393, 408, 432, 438, 494, 506, 584, 593, 641, 662, 689, 713, 792, 819, 825, 836, 866, 888, 905, 914], "q = (0, 0, 1/2)": [55, 69, 70, 79, 94, 108, 114, 124, 144, 145, 155, 174, 193, 227, 239, 266, 298, 346, 347, 374, 394, 406, 412, 430, 433, 446, 488, 489, 582, 583, 643, 648, 669, 685, 783, 814, 818, 843, 843, 865, 933, 938], "q = (1, 0, 1/2)": [66, 69, 77, 82, 103, 107, 128, 134, 153, 180, 182, 211, 236, 246, 269, 273, 293, 293, 318, 334, 349, 358, 376, 414, 427, 439, 501, 516, 581, 596, 622, 663, 701, 718, 809, 810, 825, 839, 852, 882, 902, 925], "q = (1, 0, 0)": [71, 74, 81, 90, 107, 111, 118, 148, 152, 184, 203, 208, 228, 241, 253, 278, 286, 296, 312, 327, 353, 371, 379, 420, 420, 431, 482, 550, 555, 613, 617, 660, 697, 728, 809, 813, 816, 840, 869, 873, 896, 924]}, "dispersion_cm-1": {"(ζ, 0, 0)": {"ζ = 0": [0, 0, 0, 80, 94, 111, 116, 121, 153, 157, 172, 177, 218, 241, 251, 272, 277, 308, 352, 361, 390, 411, 419, 432, 439, 459, 461, 490, 585, 587, 643, 648, 679, 694, 792, 805, 814, 843, 855, 870, 923, 926], "ζ = 1/12*": [-10, 19, 22, 82, 93, 110, 118, 121, 148, 161, 171, 178, 218, 240, 252, 271, 278, 308, 352, 361, 390, 410, 419, 432, 438, 454, 465, 491, 585, 586, 643, 648, 680, 695, 793, 805, 814, 843, 855, 870, 922, 927], "ζ = 1/2*": [61, 67, 81, 87, 103, 118, 123, 136, 144, 163, 181, 190, 213, 236, 248, 263, 277, 317, 335, 352, 380, 386, 401, 417, 424, 440, 480, 522, 567, 595, 637, 656, 689, 715, 804, 808, 814, 841, 855, 876, 906, 929], "ζ = 1": [71, 74, 81, 90, 107, 111, 118, 148, 152, 184, 203, 208, 228, 241, 253, 278, 286, 296, 312, 327, 353, 371, 379, 420, 420, 431, 482, 550, 555, 613, 617, 660, 697, 728, 809, 813, 816, 840, 869, 873, 896, 924]}, "(0, ζ, 0)": {"ζ = 0": [0, 0, 0, 72, 95, 97, 117, 122, 145, 156, 173, 194, 206, 241, 250, 272, 277, 309, 352, 361, 391, 400, 427, 439, 440, 443, 459, 492, 584, 588, 644, 658, 684, 686, 779, 797, 826, 835, 860, 882, 921, 932], "ζ = 1/2*": [-23, 66, 73, 98, 106, 114, 133, 153, 157, 170, 186, 197, 219, 222, 246, 262, 268, 301, 320, 334, 380, 384, 401, 401, 415, 439, 493, 529, 545, 608, 625, 666, 688, 736, 790, 818, 825, 836, 872, 884, 900, 913], "ζ = 7/12*": [-25, 67, 73, 100, 104, 118, 128, 157, 159, 182, 183, 196, 212, 228, 259, 266, 269, 288, 310, 338, 376, 380, 401, 401, 413, 442, 501, 518, 555, 594, 634, 654, 696, 745, 793, 819, 823, 836, 874, 876, 907, 908], "ζ = 1": [71, 74, 81, 90, 107, 111, 118, 148, 152, 184, 203, 208, 228, 241, 253, 278, 286, 296, 312, 327, 353, 371, 379, 420, 420, 431, 482, 550, 555, 613, 617, 660, 697, 728, 809, 813, 816, 840, 869, 873, 896, 924]}, "(0, 0, ζ)": {"ζ = 0": [0, 0, 0, 88, 94, 107, 116, 118, 153, 157, 172, 177, 214, 241, 250, 272, 278, 308, 353, 365, 390, 415, 419, 438, 439, 459, 463, 490, 585, 585, 643, 648, 668, 687, 781, 814, 816, 843, 846, 866, 923, 946], "ζ = 1/4*": [35, 40, 62, 81, 97, 99, 111, 132, 135, 164, 165, 174, 205, 222, 255, 270, 283, 323, 361, 369, 384, 408, 425, 434, 438, 443, 479, 490, 584, 584, 643, 648, 668, 686, 782, 814, 817, 843, 844, 866, 927, 943], "ζ = 1/2": [55, 69, 70, 79, 94, 108, 114, 124, 144, 145, 155, 174, 193, 227, 239, 266, 298, 346, 347, 374, 394, 406, 412, 430, 433, 446, 488, 489, 582, 583, 643, 648, 669, 685, 783, 814, 818, 843, 843, 865, 933, 938]}}, "density_of_states": {"bin_width_cm-1": 50, "percent_of_modes": [1, 9, 10, 8, 7, 6, 5, 7, 8, 2, 3, 4, 3, 4, 3, 2, 8, 5, 4], "percent_imaginary": 0.1}, "mean_frequency_cm-1": null, "zero_point_energy_meV_per_atom": null, "vibrational_entropy_J_per_K_mol_atoms": null, "isochoric_heat_capacity_J_per_K_mol_atoms": null}, "ground_state": {"method": "r²SCAN", "program": "our DFT code", "energy_above_hull_meV_per_atom": 15, "magnetic_order": "none"}, "notes_on_the_results": {"notes": ["There are imaginary modes at 1 of the 6 wavevectors that were calculated. The lowest calculated mode is 25i cm⁻¹ at q = (1/2, 1/2, 0). It has 49% of its kinetic energy on O and 41% on Sr. O moves furthest. So the crystal would distort at 0 K, unless zero-point motion prevents it. Heat can make such a structure stable, which harmonic phonons can't show.", "The sums over the modes don't count as values, since they need every mode to be real. With every imaginary mode, which is 0.1% of all, taken as a real one of the same size, the sums over the zone give a mean frequency of 424 cm⁻¹, a zero-point energy of 78.9 meV per atom, and at 298 K an entropy of 18.7 and a heat capacity of 17.4 J/(K·mol of atoms). The lowest gap in the spectrum runs from 749 to 779 cm⁻¹.", "The remaining notes are on the crystal's structure and ground state.", "The crystal lies 15 meV per atom above another structure of this formula, a measured one (COD 2002284) in space group P2_1."]}, "run_times": {"this_property": ["Our DFT code, r²SCAN single point, 45 runs (14 atoms, 64 k-points): 12 to 48 s each on 4 vCPUs (AMD EPYC), summing to 16 min.", "Our DFT code, r²SCAN single point, 148 runs (28 atoms, 32 k-points): 7 to 20 s each on 16 vCPUs, summing to 26 min.", "Our DFT code, r²SCAN DFPT permittivity and Born charges with their ground state (14 atoms, 48 k-points, further k-points of its own for the field's response): 10 s on 16 vCPUs (AMD EPYC).", "phonopy, phonon spectrum and thermal properties from given force constants (14 atoms): 19 s on 4 vCPUs (Intel Xeon).", "phonopy, phonon density of states from given force constants (14 atoms): 8 s on 4 vCPUs (Intel Xeon).", "phonopy, phonon dispersion from given force constants (14 atoms): 1 s on 4 vCPUs (Intel Xeon).", "Together these used 8.2 vCPU-hours."]}}